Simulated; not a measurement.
{"formula": "Cs2Pu3Se6", "space_group": "C2/m", "property": "magnetic ground state among collinear orders", "method": {"name": "r²SCAN+rVV10", "program": "dft", "known_error": "On compounds of Ce, Yb and the actinides in our tests, it told rightly whether a magnet has a net moment or is an antiferromagnet in 29 of 41, and gave moments to 30 of 43 that have no magnetic order."}, "notes": ["The moments are spins alone, and a site's is that within a sphere whose radius is about 0.4 of its atom's shortest bond.", "A label such as Pu1 counts that element's sites, in the structure's order.", "The values with spin–orbit coupling rest on a further run, with no atom moved and the spins started along c. All the others leave it out. A small change in an actinide's spin doesn't show that the coupling matters little.", "A partly filled 5f shell has several states in r²SCAN, and a calculation can end in one that is up to 0.1 eV per atom above the lowest, with another gap and another ranking of the magnetic orders.", "The moments on plutonium are the spins alone, without the orbital moment, which opposes the spin and is usually as large or larger. The real moments on plutonium, and their order, may be quite different, or they may vanish. With five 5f electrons plutonium's real moment is about 1 μB at most, and with six it is zero, so a larger spin here doesn't mean a larger real moment.", "r²SCAN puts the filled 5f levels of plutonium too high and the empty ones too low, which can close a gap.", "r²SCAN+rVV10 can give a metal moments that are too large, or that the real one lacks, and can choose the wrong order."], "caution": "Some of these results are doubtful; see the notes after them.", "structure": {"cell": {"a": 7.396, "b": 12.619, "c": 8.757, "beta": 105.75}, "sites": [["Cs", "4g", 0, 0.1684, 0], ["Pu", "2c", 0, 0, 0.5], ["Pu", "4h", 0, 0.3343, 0.5], ["Se", "4i", 0.2683, 0, 0.3146], ["Se", "8j", 0.2266, 0.1675, 0.682]], "relaxed_in": "r²SCAN+rVV10", "starting_structure": "a calculated one from the Alexandria database"}, "values": {"magnetic_order": "antiferromagnetic", "kind_of_order_is_decided_in_this_method": true, "net_moment_μB_per_formula_unit": 0.0, "site_moments_μB": {"Pu1": [4.6, -4.6], "Pu2": [4.62, -4.62], "Se1": [0.03, -0.03], "Se2": [0.1, -0.1, 0.03, -0.03]}, "with_spin_orbit": {"sizes_of_spin_moments_μB": {"Pu": 4.41}}, "without_it_on_the_same_k_points": {"sizes_of_spin_moments_μB": {"Pu": 4.61}}, "list_of_orders": [{"order": "the ground state's order (spins opposed in all of the Pu2–Pu2 pairs at 4.16 Å, none of the Pu1–Pu2 pairs at 4.23 Å, half at 4.25 Å and none of the Pu1–Pu1 pairs at 8.75 Å)", "energy_meV_per_magnetic_atom": -86}, {"order": "spins opposed in all of the Pu2–Pu2 pairs at 4.16 Å, all of the Pu1–Pu2 pairs at 4.23 Å, half at 4.25 Å and none of the Pu1–Pu1 pairs at 8.75 Å", "energy_meV_per_magnetic_atom": -76}, {"order": "spins opposed in none of the Pu2–Pu2 pairs at 4.16 Å, none of the Pu1–Pu2 pairs at 4.23 Å, none at 4.25 Å and all of the Pu1–Pu1 pairs at 8.75 Å", "energy_meV_per_magnetic_atom": -33}, {"order": "spins opposed in none of the Pu2–Pu2 pairs at 4.16 Å, all of the Pu1–Pu2 pairs at 4.23 Å, all at 4.25 Å and none of the Pu1–Pu1 pairs at 8.75 Å", "energy_meV_per_magnetic_atom": 0}]}, "ground_state": {"method": "r²SCAN+rVV10", "program": "dft", "energy_above_hull_meV_per_atom": 14}, "notes_on_the_results": {"notes": ["By their coarse meshes of k-points, the list's energies can be several meV off.", "Spins are opposed in all of the Pu2–Pu2 pairs at 4.18 Å and in none of the Pu1–Pu2 pairs at 4.22 Å. The spins form (110) layers 2.1 Å apart, three up and three down.", "This is the lowest state found from 14 collinear starts. The list's distances and energies, per Pu, are from rougher runs with fewer k-points, on the structure relaxed from parallel spins. With the two compared states relaxed and with the full k-points, this state lies 32 meV per Pu below the state that parallel spins led to. Some spins of a parallel start turned over by themselves, so there is no relaxed parallel state to compare with. The list leaves out further states, from −28 up.", "In its magnetic order, a distortion strains the crystal by up to 0.6%, which is averaged out in the structure that is given.", "Spin–orbit coupling takes the ground state's density of states at the Fermi level from 0.69 to 0.96 per eV per atom. So large a change may come from a sharp peak, and is then unreliable."]}}